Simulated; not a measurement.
{"formula": "SrMg2Pd", "space_group": "Cmcm", "property": "surface energy and work function", "of": {"face": "(1 0 0)", "termination": "SrMg2Pd, with SrMg2Pd at 2.18 Å beneath it as cut"}, "method": {"name": "r²SCAN on a slab", "program": "dft", "known_error": "In our r²SCAN tests, work functions were 0.2 eV too low on average and up to 0.7 (37 faces of 16 crystals), and five elements' mean surface energies within 21% of measurement; compounds' are untested."}, "notes": ["The surface stress is rough: in our test on one face of a metal, it went from 0.8 to 1.9 N/m with the mesh and the thickness.", "The cut breaks 17.2 Sr–Mg (3.60 to 3.66 Å), 8.6 Mg–Pd (2.77 Å), 4.3 Mg–Mg (3.05 Å) and 4.3 Sr–Pd (3.31 Å) bonds per nm², for the two new faces together.", "The slab is bare and stoichiometric. A learned potential (PET-OMat) chose its cut and starting positions, from which r²SCAN relaxed it. A reconstruction may have been missed, and no other thickness was tried."], "values": {"surface_energy_J_per_m2": 0.8, "work_function_eV": 3.09, "tensile_surface_stress_averaged_over_directions_N_per_m": 0.6, "outer_atoms_move_out_from_slab_middle_A": {"Sr": -0.05, "Pd": -0.23, "Mg": -0.06}}, "structure": {"cell": {"a": 4.366, "b": 11.33, "c": 8.205}, "sites": [["Sr", "4c", 0, 0.0529, 0.25], ["Mg", "8f", 0, 0.3333, 0.0606], ["Pd", "4c", 0, 0.7721, 0.25]], "relaxed_in": "r²SCAN", "starting_structure": "a calculated one from the Materials Project", "slab": {"atoms": 40, "thickness_A": 10.9, "surface_cell": {"a": 8.21, "b": 11.33, "gamma": 90.0}}}, "ground_state": {"method": "r²SCAN", "program": "dft", "energy_above_hull_meV_per_atom": 0, "magnetic_order": "none"}, "run_times": {"this_property": ["The learned potential PET-OMat, first guess at the structure, which DFT may not use (8 atoms): 7 s on 4 vCPUs (Intel Xeon).", "The learned potential PET-OMat, screening and relaxations of candidate slabs, 3 runs (at most 112 atoms): from 22 s (1 face) to 2.3 min (13 faces) on 16 vCPUs (AMD EPYC), summing to 3.1 min.", "r²SCAN relaxation in a fixed cell, 3 runs (cell with vacuum): from 18 s (16 atoms, 81 k-points, 3 steps) to 56 s (40 atoms, 20 k-points, 4 steps) on 16 vCPUs (AMD EPYC), summing to 95 s.", "r²SCAN single point, 6 runs: from 8 s (8 atoms, 1,050 k-points) to 42 s (40 atoms, 35 k-points, cell with vacuum) on 16 vCPUs, summing to 2.1 min.", "Together these used 1.8 vCPU-hours.", "These runs were for 3 cuts of its faces together."]}}